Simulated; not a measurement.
{"formula": "AcAg2InF8", "space_group": "P2/m", "property": "orbital make-up of the electronic states", "method": {"name": "r²SCAN, with Löwdin's projections of the states", "program": "our DFT code", "known_error": "In our tests on 61 crystals, our DFT code and VASP agreed within 0.05 eV on a centre and 1 point on a share nine times in ten, but another choice of orbitals often changes a share by 10 to 60% of itself, and typically moves a centre by 0.1 eV, or by 0.3 for an early metal's d and 0.7 for a metal's p."}, "notes": ["Our DFT code projects the states on free atoms' orbitals, made orthogonal by Löwdin's method, and our own script averages over energy, so counts and shares are approximate.", "A shell's centre is the mean energy of the middle 80% of its filled states, over all its element's atoms, and its marks are the means around their 10% and 90% points. Its count includes its share of the bonds, so a formally empty shell has one too.", "What a shell has below the lowest energy that is counted, as in the 2s bands of N, O and F, is left out, so its count can be short.", "Energies are from the valence-band top, and states are counted down to −12 eV, or −17 for In 5s. A shell may have gaps between its marks, so its centre is a mean and needn't be a level. Weight in a distant band can pull a mark far out, and the centre too.", "The shares of the highest filled and the lowest empty state are means over any states that are degenerate with them. Those within 0.3 eV can differ, since a flatter band nearby can outweigh that state.", "The d shell of Ac is wide enough to take in part of the neighbours' states, so its weight in the filled states can be too high.", "The f shell of Ac is empty in the free atom, so its count is mixed in from other states, and its weight in the filled states depends much on the projection.", "These states are calculated without spin–orbit coupling, which would split In 5p.", "The remaining notes are on the crystal's structure and ground state.", "r²SCAN puts Cu's and Ag's filled d levels too high, so such a compound's gap is typically 1 to 2 eV too narrow, and can close."], "caution": "Some of these results are doubtful; see the notes after them.", "structure": {"cell": {"a": 4.15, "b": 7.761, "c": 5.731, "beta": 94.28}, "sites": [["Ag", "2i", 0, 0.2278, 0], ["In", "1g", 0.5, 0, 0.5], ["Ac", "1h", 0.5, 0.5, 0.5], ["F", "2m", 0.0662, 0, 0.291], ["F", "2n", 0.013, 0.5, 0.7439], ["F", "4o", 0.4436, 0.2205, 0.72]], "relaxed_in": "r²SCAN", "starting_structure": "a calculated one from the Alexandria database"}, "values": {"filled_shells": {"Ag 4d": {"electrons_per_atom": 10.0, "centre_eV": -0.59, "lower_mark_eV": -2.1, "upper_mark_eV": -0.2}, "In 5s": {"electrons_per_atom": 0.4, "centre_eV": -6.32, "lower_mark_eV": -6.5, "upper_mark_eV": -5.3}, "In 5p": {"electrons_per_atom": 0.5, "centre_eV": -4.84, "lower_mark_eV": -5.3, "upper_mark_eV": -3.2}, "Ac 6d": {"electrons_per_atom": 0.8, "centre_eV": -4.54, "lower_mark_eV": -5.2, "upper_mark_eV": -3.3}, "Ac 5f": {"electrons_per_atom": 0.4, "centre_eV": -4.01, "lower_mark_eV": -5.2, "upper_mark_eV": -2.9}, "F 2p": {"electrons_per_atom": 5.5, "centre_eV": -3.83, "lower_mark_eV": -5.1, "upper_mark_eV": -2.6}}, "shares_within_0.3_eV_of_the_valence_band_top_percent": {"Ag 4d": 83, "F 2p": 16, "the rest": 1}, "shares_within_0.3_eV_of_the_conduction_band_bottom_percent": {"In 5s": 21, "F 2p": 6, "Ac 6d": 1, "In 5p": 1, "the rest": 72}, "shares_of_the_highest_filled_state_percent": {"Ag 4d": 81, "F 2p": 19}, "shares_of_the_lowest_empty_state_percent": {"In 5s": 20, "F 2p": 4, "Ac 6d": 1, "the rest": 75}}, "ground_state": {"method": "r²SCAN", "program": "our DFT code", "energy_above_hull_meV_per_atom": 86, "magnetic_order": "none"}, "notes_on_the_results": {"notes": ["The rest of the states lies in shells that aren't named, such as most elements' outer s, or in no orbital, as between the atoms. At the conduction-band bottom it is so large that the named shells are a poor description. Most metals' empty p shells aren't projected on, so their neighbours' counts and shares take in part of that weight."]}, "run_times": {"this_property": ["Our DFT code, r²SCAN single point with density of states (12 atoms, 120 k-points, 980-point k-mesh for the density of states): 37 s on 16 vCPUs (Intel Xeon)."]}}